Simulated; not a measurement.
{"formula": "AgNiSbS3", "space_group": "P2_12_12_1", "property": "self-trapping of a carrier as a small polaron", "of": {"carrier": "electron"}, "method": {"name": "r²SCAN supercell at one k-point, searched from several distortions in PBEsol, with the carrier's self-interaction avoided by taking its energy from an orbital of the distorted, neutral cell and its forces from a run with a twentieth of it", "program": "VASP 6.6.1, with our DFT code for the permittivities", "known_error": "In 34 cases in oxides and halides, of which only three were free holes, it agreed with measurement on whether a carrier traps itself."}, "notes": ["A starting distortion around a single atom was calculated for Ni, and for no other element. The ions of Ni are kept low-spin, and the method hasn't been tested on them.", "Only a few of the crystal's bonds and sites were distorted, so a trap elsewhere isn't ruled out.", "The values leave out spin–orbit coupling.", "The remaining notes are on the crystal's structure and ground state.", "r²SCAN puts Cu's and Ag's filled d levels too high, so such a compound's gap is typically 0.6 to 1.1 eV too narrow, and can close."], "structure": {"cell": {"a": 5.075, "b": 7.727, "c": 13.024}, "sites": [["Ag", "4a", 0.0277, 0.1283, 0.4399], ["Ni", "4a", 0.018, 0.6125, 0.7445], ["Sb", "4a", -0.0054, 0.1524, 0.1333], ["S", "4a", 0.1638, 0.1246, 0.911], ["S", "4a", 0.1952, 0.3563, 0.7097], ["S", "4a", 0.2126, 0.6047, 0.8942]], "relaxed_in": "r²SCAN", "starting_structure": "a calculated one from the Open Quantum Materials Database"}, "values": {"trapping_energy_eV": 0.0}, "ground_state": {"method": "r²SCAN", "program": "our DFT code", "energy_above_hull_meV_per_atom": 33, "magnetic_order": "none"}, "notes_on_the_results": {"notes": ["The supercell has 96 atoms, and its images lie 12.8 Å apart. In that cell, at one mean-value k-point, away from Γ, VASP relaxed two starting distortions with PBEsol, in which none bound the electron, and then the likeliest of them with r²SCAN. In r²SCAN, at that k-point, the undistorted cell's lowest empty orbital is 60% on Ni, 26% on S, 8% on Ag and 6% on Sb, counting only what lies within spheres about the atoms, which would miss much of it if it is s-like.", "No self-trapped electron was found. From the likeliest starting structure it spread too far to count as localised in both functionals, even when the forces that it exerts on the atoms were artificially increased. So the trapping energy is given as 0. A large polaron, wider than the cell, isn't ruled out."]}, "run_times": {"this_property": ["Our DFT code, r²SCAN single point (24 atoms, 24 k-points): 36 s on 4 vCPUs (Intel Xeon).", "Our DFT code, r²SCAN DFPT Γ-point phonons, permittivity and Born charges with their ground state (24 atoms, 80 k-points, further k-points of its own for the field's response): 9.6 min on 16 vCPUs (Intel Xeon).", "pydefect, finite-size charge corrections: 2 s on 4 vCPUs (AMD EPYC)."]}}